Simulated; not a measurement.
{"formula": "RbNp2SbS8", "space_group": "Cm", "property": "Mössbauer parameters", "of": {"nucleus": "121Sb"}, "method": {"name": "r²SCAN+rVV10", "program": "dft", "known_error": "In our tests its isomer shifts missed 16 measured ones by 0.5 mm/s on average, and its quadrupole couplings missed 83 measured ones of various elements, three of them Sb's, by 10% in the median."}, "notes": ["The parameters are for atoms at rest. Velocities are for the γ ray of 37.13 keV. The coupling is eQVzz, for the ground level's tabulated quadrupole moment Q of −543 mb (Stone, IAEA, INDC(NDS)-0833, 2021).", "The hyperfine field rests on the calculated magnetic order, leaves out its orbital and dipolar parts, and isn't given as a value. At Sb in Pd₂MnSb it was 15% too large (Phys. Rev. C 13, OSTI 7362589).", "The isomer shift is against InSb, from the density at the nucleus by a straight line that is fitted to the measured shifts of 16 sites. In our tests that line put InSb itself at +0.47 mm/s, and not at zero. How well it ranks similar crystals hasn't been tested.", "Spin–orbit coupling is left out, which can move the gradients at and beside Np and Sb. In our tests it moved some heavy elements' by next to nothing, and Bi's in Bi₂Se₃ by over half.", "The gradients are those of the magnetic state, whose order, uneven filling of the orbitals or slight distortion can give a site a gradient or an asymmetry that the structure's symmetry forbids.", "The remaining notes are on the crystal's structure and ground state.", "A partly filled 5f shell has several states in r²SCAN, and a calculation can end in one that is up to 0.1 eV per atom above the lowest, with another gap and another ranking of the magnetic orders.", "The ground state's moments on neptunium are the spins alone, without the orbital moments that spin–orbit coupling brings. The real moments on neptunium, and their order, may be quite different, or they may vanish.", "r²SCAN puts the filled 5f levels of neptunium too high and the empty ones too low, so the real gap may be much wider than r²SCAN's.", "r²SCAN+rVV10 can choose the wrong magnetic order, or give one to a crystal that really has none."], "caution": "The crystal's structure or ground state is in some doubt; see the notes after the results.", "structure": {"cell": {"a": 7.996, "b": 11.102, "c": 7.177, "beta": 106.41}, "sites": [["Rb", "2a", 0, 0, 0], ["Np", "4b", 0.1296, 0.2519, 0.5304], ["Sb", "2a", 0.456, 0, 0.838], ["S", "2a", 0.1603, 0, 0.6175], ["S", "2a", 0.6445, 0, 0.6212], ["S", "4b", 0.3227, 0.1653, 0.2828], ["S", "4b", 0.3153, 0.3506, 0.2938], ["S", "4b", 0.4467, 0.2396, 0.7956]], "relaxed_in": "r²SCAN+rVV10", "starting_structure": "a guess, made by putting other elements into another crystal's structure, and relaxing or resizing it with learned potentials"}, "values": {"sites": {"Sb": {"isomer_shift_mm_per_s": -4.31, "quadrupole_coupling_mm_per_s": 9.54, "Vzz_1e21_V_per_m2": -21.8, "asymmetry": 0.68, "Vzz_axis": "at 50° to its shortest bond (to S)", "contact_hyperfine_field_T": null}}}, "ground_state": {"method": "r²SCAN+rVV10", "program": "dft", "energy_above_hull_meV_per_atom": 0, "magnetic_order": "ferromagnetic", "kind_of_order_is_decided_in_this_method": false}, "notes_on_the_results": {"notes": ["At Sb the calculation gives a contact hyperfine field of −11.5 T, counted as positive along the crystal's net spin moment.", "By Löwdin's projections, Sb's valence shell holds 1.78 s and 2.42 p electrons, of which the p orbital along the axis of Vzz holds 0.96 electrons, and the two across it 0.73 each on average. These counts move charge from anions to cations, so they compare only between sites with like neighbours, and to about 0.03 electron. In our tests such counts followed large changes of a gradient, but not always those of about 10%. In a few test crystals an s electron was worth about −19 mm/s of shift, and a p electron +1.", "The remaining notes are on the crystal's structure and ground state.", "The magnetic order is undecided, since the lowest states are too close to rank with confidence.", "The magnetic order is in doubt, since the runs that ranked the orders may have filled the orbitals differently."]}, "run_times": {"this_property": ["r²SCAN+rVV10 single point with electric field gradients (12 atoms, 128 k-points, spin-polarised): 4.7 min on 16 vCPUs (Intel Xeon).", "r²SCAN+rVV10 single point (12 atoms, 128 k-points, spin-polarised): 4.4 min on 16 vCPUs (Intel Xeon).", "Together these used 2.4 vCPU-hours."]}}